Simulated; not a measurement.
{"formula": "Ca2MgRh2In3", "space_group": "Cm", "property": "orbital make-up of the electronic states", "method": {"name": "r²SCAN, with Löwdin's projections of the states", "program": "our DFT code", "known_error": "In our tests on 61 crystals, our DFT code and VASP agreed within 0.05 eV on a centre and 1 point on a share nine times in ten, but another choice of orbitals often changes a share by 10 to 60% of itself, and typically moves a centre by 0.1 eV, or by 0.3 for an early metal's d and 0.7 for a metal's p."}, "notes": ["Our DFT code projects the states on free atoms' orbitals, made orthogonal by Löwdin's method, and our own script averages over energy, so counts and shares are approximate.", "A shell's centre is the mean energy of the middle 80% of its filled states, over all its element's atoms, and its marks are the means around their 10% and 90% points. Its count includes its share of the bonds, so a formally empty shell has one too.", "Energies are from the Fermi level, and states are counted down to −12 eV, or −17 for In 5s and In 5p. A shell may have gaps between its marks, so its centre is a mean and needn't be a level. Weight in a distant band can pull a mark far out, and the centre too.", "Densities of states are of both spins, and are converged to about 5%, except beside narrow peaks and in dips. Those at the Fermi level are averaged over about 0.1 eV, so beside a steep edge they take in its tail.", "The rest of the states lies in shells that aren't named, such as most elements' outer s, or in no orbital, as between the atoms. Most metals' empty p shells aren't projected on, so their neighbours' counts and shares take in part of that weight.", "The empty d shell of Ca is projected on for the shares, and not for the counts.", "The d shell of Ca is wide enough to take in part of the neighbours' states, so its weight at the Fermi level can be too high.", "These states are calculated without spin–orbit coupling, which would split In 5p."], "values": {"filled_shells": {"Rh 4d": {"electrons_per_atom": 8.7, "centre_eV": -2.0, "lower_mark_eV": -3.2, "upper_mark_eV": -1.0}, "In 5s": {"electrons_per_atom": 1.3, "centre_eV": -5.71, "lower_mark_eV": -7.7, "upper_mark_eV": -1.8}, "In 5p": {"electrons_per_atom": 2.5, "centre_eV": -2.49, "lower_mark_eV": -5.6, "upper_mark_eV": -0.4}}, "states_at_the_fermi_level_per_eV_per_atom": 0.45, "mean_states_per_eV_per_atom_in_ranges_from_the_fermi_level": {"−1.5 to 0 eV": 0.61, "−0.3 to 0 eV": 0.54, "0 to 0.3 eV": 0.46, "0 to 1.5 eV": 0.44}, "shares_at_the_fermi_level_percent": {"In 5p": 41, "Rh 4d": 26, "Ca 3d": 16, "In 5s": 4, "the rest": 13}, "states_at_the_fermi_level_per_eV_per_atom_of_its_element": {"Ca 3d": 0.28, "Rh 4d": 0.47, "In 5s": 0.053, "In 5p": 0.49}}, "structure": {"cell": {"a": 10.409, "b": 4.272, "c": 7.973, "beta": 90.45}, "sites": [["Ca", "2a", 0, 0, 0], ["Ca", "2a", 0.1243, 0, 0.5038], ["Mg", "2a", 0.4049, 0, 0.3088], ["Rh", "2a", 0.2814, 0, 0.9997], ["Rh", "2a", 0.8423, 0, 0.5055], ["In", "2a", 0.4156, 0, 0.6969], ["In", "2a", 0.7133, 0, 0.2027], ["In", "2a", 0.7109, 0, 0.8069]], "relaxed_in": "r²SCAN", "starting_structure": "a calculated one from the Open Quantum Materials Database"}, "ground_state": {"method": "r²SCAN", "program": "our DFT code", "energy_above_hull_meV_per_atom": 12, "magnetic_order": "none"}, "notes_on_the_results": {"notes": ["Within 1.5 eV of the Fermi level the density of states, per eV and atom and averaged over about 0.1 eV, is highest (0.99) at the lower end of that range. Within 1.5 eV of the Fermi level it is lowest (0.33) at the upper end of that range."]}, "run_times": {"this_property": ["Our DFT code, r²SCAN single point with density of states, 2 runs (8 atoms, 405 k-points, 2,601-point k-mesh for the density of states): 71 to 78 s each on 16 vCPUs (AMD EPYC).", "Of these, the runs added for the analysis of the shells (methods run: r²SCAN) used 21 vCPU-minutes.", "Of these, the runs added for the analysis of the Fermi level (methods run: r²SCAN) used 19 vCPU-minutes.", "A calculation may also rest on runs that weren't added for it."]}}